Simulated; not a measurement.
{"film": "borophosphosilicate glass with three B and two P to 14 Si", "gas": "NH₃", "bond": "Si–O", "reaction": "Si–O + NH₃ → Si–NH₂ + H–O", "method": "Plane-wave PAW DFT in VASP 6.6.1, at Γ, in fixed periodic cells with one molecule and no spin. The learned potential PET-MAD, with D3(BJ), proposed paths from each bond's roomiest sides, chose the bonds that DFT repeats, and chose the optimiser's steps. r²SCAN+rVV10 converged every minimum and saddle on its own forces at 400 eV, and relaxed down both sides of each saddle. Vibrations, and the energies that an outcome or a doubt quotes, are also at those settings. The other energies are single points at those structures, at 600 eV and with harder PAW datasets for most non-metals, in r²SCAN+rVV10, r²SCAN, rev-vdW-DF2 and PBE0-D3(BJ), of which the last three may prefer other structures. The top and the products were also tried as a triplet and with opposed spins, in r²SCAN+rVV10.", "cells": "The film is modelled by 5 periodic cells, with no surface, which were chosen from 12 for a low energy and a wide gap. Each was built from chosen groups, with no dangling bond, by Wooten, Winer and Weaire's bond switching on our own rough springs, at a chosen 2.18 g/cm³, so its chemistry is assumed, and a deposited film has more defects. The learned potential PET-MAD-S 1.6 then relaxed each, with or without a brief anneal, and kept whichever of 40 or more local disturbances lowered it, and r²SCAN+rVV10 relaxed it to zero stress. This record uses 3 of them, with their atoms relaxed again in VASP.", "atoms_in_a_cell": {"Si": 28, "B": 6, "P": 4, "O": 75}, "check_against_measurements": "These reactions missed our check against the literature, which is thin, and covers only H₂O and H₂ at Si–O, Ge–O, Si–Si and Si–N. With zero-point energies, r²SCAN+rVV10's lowest energies of reaction were 0.5 to 1.6 eV under four measured enthalpies, in silica, a sodium silicate and amorphous silicon, with one sign right. That mean error of 1.1 eV, or 530% of their size, misses both our first mark of 35% and the looser 0.3 eV that replaced it. Looking afterwards, we found each measured value between our lowest and typical ones, so these quickly made cells' most strained bonds are probably weaker than those that such measurements see. Only two of three measured orders were right, as H₂ came out harder to free from silicon than from its nitride. Two barriers met their mark of 25% on average, which says little: H₂'s release from silicon was 36% too high, and SiO₂'s typical barrier for H₂O matched a value that a model only extrapolates from the growth of cracks.", "known_errors": "In 14 such reactions of small molecules, all four functionals put the top too low against CCSD(T), by 0.16 to 0.23 eV on average (12 to 18%). So their agreement doesn't bound the error, and a rate may be 10³ to 10⁴ times too high at 25 °C, though tunnelling would raise the true one. Their energies of reaction were 0.03 to 0.05 eV off (4 to 8%). At 26 bonds in films, none of them a sulphide or selenide, our second DFT code agreed in r²SCAN+rVV10 to about 0.01 eV (1 to 2%). So did a 2×2×2 mesh, but for In₂O₃ and silicon's Si–Si, where it was 0.05 to 0.08 eV higher (3 to 13%). The search can miss the molecule's lowest pose near a bond, which leaves a barrier too low. The rest is by the learned potential. In a cell twice as wide, tops moved by 0.05 eV on average (3%) and products by 0.08 eV (13%), mostly down. The choice of random bonds leaves a typical value unsure by about 0.2 eV (11% of a top, and 27% of an energy of reaction), and a lowest value depends on these cells' few most strained bonds. In eight cases of silicon's compounds with no metal, a search with twice the effort moved no lowest or median top or energy of reaction by over 0.07 eV (7% of their mean size).", "definitions": "The molecule H–Y splits across one of the film's bonds M–X, to give M–Y and X–H. Here M is Si, X is O, and Y is the molecule's N. Energies over the free gas include the strain of making room in a cell of fixed volume, which a surface would spare, and which can outweigh the bonds' own energies in a dense film or for a large molecule. The molecule reacts alone, inside the film. A second molecule, a surface, a charge or a radical can lower the barrier greatly. Other reactions, as where H goes to an atom that isn't bonded to M, weren't searched, and may be easier or end lower. These products too may lie lower once they have moved further apart. The top is the path's highest saddle, and the barrier counts from the lowest minimum found before it, which is usually the intact molecule near the bond or bound to M. Its way through the film to that minimum isn't included, and may be the slower step. The potential also proposed other forms of the molecule and of the products near the path's two ends, and the ways between those and the path weren't followed. The energy of reaction is that of the products' lowest form found. Where the film relaxed lower once the gas was taken away, energies count from that. Rates are for one bond, by harmonic transition-state theory, with no tunnelling or back reaction. Only the molecule, M, X and X's own H vibrate, none more softly than 60 cm⁻¹. A prefactor goes with the barrier as given, and so holds the zero-point term. The rate at 1 bar is the rate once there times the chance that a molecule is there, in equilibrium with an ideal gas, and free energies have each gas at 1 bar. The film needn't last at these temperatures.", "search": "The cells have 336 such bonds. The potential searched 24 at random, and 24 more whose tops or products were their cell's lowest in a quicker look at the rest. At the random ones it found a saddle at 24. Those counts aren't DFT's.", "summary_eV": {"the lowest top over the free gas": {"r²SCAN+rVV10": 0.1, "r²SCAN": 0.33, "rev-vdW-DF2": 0.08, "PBE0-D3(BJ)": 0.1}, "the barrier at the bond with the lowest top": {"r²SCAN+rVV10": 0.64, "r²SCAN": 0.64, "rev-vdW-DF2": 0.61, "PBE0-D3(BJ)": 0.63}, "the lowest energy of reaction": {"r²SCAN+rVV10": -0.25, "r²SCAN": -0.04, "rev-vdW-DF2": -0.08, "PBE0-D3(BJ)": -0.3}, "a typical top over the free gas": {"r²SCAN+rVV10": 1.69, "r²SCAN": 1.95, "rev-vdW-DF2": 1.59, "PBE0-D3(BJ)": 1.76, "note": "It's over 3 bonds. A doubt at one of them: The path's own end is only 0.17 eV under its top, so the way on to the products' lowest form may pass higher."}, "a typical barrier": {"r²SCAN+rVV10": 2.31, "r²SCAN": 2.33, "rev-vdW-DF2": 2.17, "PBE0-D3(BJ)": 2.36, "note": "It's over 3 bonds. A doubt at one of them: The path's own end is only 0.17 eV under its top, so the way on to the products' lowest form may pass higher."}, "a typical energy of reaction": {"r²SCAN+rVV10": 0.75, "r²SCAN": 1.02, "rev-vdW-DF2": 0.77, "PBE0-D3(BJ)": 0.79, "note": "It's over 3 bonds."}}, "methods_agree_on": {"the sign of the lowest energy of reaction": true, "the sign of a typical energy of reaction": true, "the order of the bonds' tops": true, "the order of their energies of reaction": true}, "bonds": [{"cell": 1, "atoms_M_and_X": [2, 55], "chosen_for": "being typical", "outcome": "The path has one saddle. The barrier counts from another minimum of the molecule's, which lies 0.74 eV under the path's start. The molecule rests on another atom than M, and the barrier includes its move from there, where it may split more easily. With the rest of the film held, the reacting atoms have no unstable vibration at the top, so their softest stands in for it, and any rate is rougher.", "over_the_free_gas_and_the_bare_film_eV": {"before the top": {"r²SCAN+rVV10": -0.96, "r²SCAN": -0.72, "rev-vdW-DF2": -0.98, "PBE0-D3(BJ)": -0.98}, "top": {"r²SCAN+rVV10": 1.7, "r²SCAN": 1.97, "rev-vdW-DF2": 1.59, "PBE0-D3(BJ)": 1.8}, "products": {"r²SCAN+rVV10": 0.71, "r²SCAN": 0.97, "rev-vdW-DF2": 0.78, "PBE0-D3(BJ)": 0.75}}, "barrier_eV": {"r²SCAN+rVV10": 2.66, "r²SCAN": 2.69, "rev-vdW-DF2": 2.57, "PBE0-D3(BJ)": 2.78}, "r²SCAN+rVV10": {"zero-point_energies_to_add_eV": {"before the top": 0.17, "top": 0.02, "products": 0.07}, "bare_film": {"M's_neighbours_Å": "O 1.60, O 1.61, O 1.62, O 1.64", "X's_neighbours_Å": "Si 1.63, Si 1.64", "angles_at_X_from_M_degrees": [128], "distances_Å": {"M–X": 1.64}, "Bader_charges": {"M": 3.28, "X": -1.63}, "gap_at_Γ_eV": {"r²SCAN+rVV10": 5.78, "PBE0-D3(BJ)": 7.81}}, "before the top": {"distances_Å": {"M–X": 1.64, "M–Y": 4.05, "Y–H": 1.02, "X–H": 3.4}, "Bader_charges": {"M": 3.27, "X": -1.63, "Y": -1.34, "H": 0.48}, "Y's_neighbours_Å": "H 1.02, H 1.02, H 1.02, B 1.66", "other_bonds_changed": {"made": {"B–N(Y)": 1}}, "gap_at_Γ_eV": {"r²SCAN+rVV10": 5.55, "PBE0-D3(BJ)": 7.59}}, "top": {"distances_Å": {"M–X": 2.22, "M–Y": 1.82, "Y–H": 1.44, "X–H": 1.07}, "Bader_charges": {"M": 3.22, "X": -1.51, "Y": -1.58, "H": 0.63}, "gap_at_Γ_eV": {"r²SCAN+rVV10": 5.47, "PBE0-D3(BJ)": 7.4}}, "products": {"distances_Å": {"M–X": 3.98, "M–Y": 1.68, "Y–H": 3.43, "X–H": 0.97}, "Bader_charges": {"M": 3.23, "X": -1.47, "Y": -1.68, "H": 0.66}, "Y's_neighbours_Å": "H 1.01, H 1.01, Si 1.68", "gap_at_Γ_eV": {"r²SCAN+rVV10": 5.1, "PBE0-D3(BJ)": 7.01}}, "atoms_about_M_at_the_top_Å": "Si(M) 0.00 0.00 0.00; O -1.39 -0.43 0.74; O -0.22 0.19 -1.62; O 0.19 1.61 0.36; N(Y) 0.87 -1.60 -0.04; H(H) 1.63 -1.02 1.03; O(X) 1.46 -0.17 1.66; H 0.37 -2.31 0.50; H 1.23 -2.01 -0.89; Si 0.25 -0.71 -2.87; O 2.74 0.26 -1.11; Si 2.66 0.85 2.03; O 1.81 -1.20 -2.72; O -1.31 -3.05 1.21; O 2.98 1.92 0.87; O 2.18 1.51 3.41; O 4.00 -0.08 2.22", "rates": {"25 °C": {"log10_prefactor_per_s": 15.0, "log10_rate_once_there_per_s": -29.9, "log10_rate_at_1_bar_per_s": -29.9, "its_range_over_the_methods": [-32.0, -28.5], "free_energy_of_reaction_eV": 1.23}, "400 °C": {"log10_prefactor_per_s": 13.8, "log10_rate_once_there_per_s": -6.1, "log10_rate_at_1_bar_per_s": -8.2, "its_range_over_the_methods": [-10.3, -7.5], "free_energy_of_reaction_eV": 1.81}, "900 °C": {"log10_prefactor_per_s": 13.4, "log10_rate_once_there_per_s": 2.0, "log10_rate_at_1_bar_per_s": -2.6, "its_range_over_the_methods": [-3.8, -2.1], "free_energy_of_reaction_eV": 2.52}}}}, {"cell": 1, "atoms_M_and_X": [16, 84], "chosen_for": "a low top", "outcome": "The path has one saddle. The products' lowest form is 0.07 eV under the path's own end.", "over_the_free_gas_and_the_bare_film_eV": {"before the top": {"r²SCAN+rVV10": -0.64, "r²SCAN": -0.37, "rev-vdW-DF2": -0.68, "PBE0-D3(BJ)": -0.62}, "top": {"r²SCAN+rVV10": 0.18, "r²SCAN": 0.44, "rev-vdW-DF2": 0.28, "PBE0-D3(BJ)": 0.18}, "products": {"r²SCAN+rVV10": -0.06, "r²SCAN": 0.21, "rev-vdW-DF2": 0.0, "PBE0-D3(BJ)": -0.04}}, "barrier_eV": {"r²SCAN+rVV10": 0.82, "r²SCAN": 0.81, "rev-vdW-DF2": 0.95, "PBE0-D3(BJ)": 0.8}, "r²SCAN+rVV10": {"zero-point_energies_to_add_eV": {"before the top": 0.14, "top": 0.05, "products": 0.07}, "top's_imaginary_wavenumber_with_the_rest_of_the_film_held_per_cm": 526, "bare_film": {"M's_neighbours_Å": "O 1.61, O 1.61, O 1.62, O 1.66", "X's_neighbours_Å": "P 1.57, Si 1.66", "angles_at_X_from_M_degrees": [123], "distances_Å": {"M–X": 1.66}, "Bader_charges": {"M": 3.26, "X": -1.59}, "gap_at_Γ_eV": {"r²SCAN+rVV10": 5.78, "PBE0-D3(BJ)": 7.81}}, "before the top": {"distances_Å": {"M–X": 1.9, "M–Y": 1.9, "Y–H": 1.03, "X–H": 2.44}, "Bader_charges": {"M": 3.24, "X": -1.56, "Y": -1.44, "H": 0.48}, "Y's_neighbours_Å": "H 1.03, H 1.03, H 1.05, Si 1.90", "other_bonds_changed": {"made": {"B–O": 1}}, "gap_at_Γ_eV": {"r²SCAN+rVV10": 5.71, "PBE0-D3(BJ)": 7.75}}, "top": {"distances_Å": {"M–X": 3.24, "M–Y": 1.69, "Y–H": 2.16, "X–H": 0.98}, "Bader_charges": {"M": 3.22, "X": -1.44, "Y": -1.66, "H": 0.67}, "other_bonds_changed": {"made": {"B–O": 1}}, "gap_at_Γ_eV": {"r²SCAN+rVV10": 5.5, "PBE0-D3(BJ)": 7.5}}, "products": {"distances_Å": {"M–X": 3.03, "M–Y": 1.68, "Y–H": 3.57, "X–H": 1.0}, "Bader_charges": {"M": 3.22, "X": -1.45, "Y": -1.67, "H": 0.68}, "Y's_neighbours_Å": "H 1.01, H 1.01, Si 1.68", "other_bonds_changed": {"made": {"B–O": 1}}, "gap_at_Γ_eV": {"r²SCAN+rVV10": 5.03, "PBE0-D3(BJ)": 6.96}}, "atoms_about_M_at_the_top_Å": "Si(M) 0.00 0.00 0.00; O 0.63 -0.44 1.42; O 0.81 1.30 -0.53; O 0.23 -1.32 -0.94; N(Y) -1.68 0.22 0.13; H(H) -1.26 -1.90 0.12; H -2.07 0.45 1.04; H -2.16 0.72 -0.61; B 0.41 1.80 -1.74; O -0.37 0.98 -2.52; Si 1.25 -2.52 -1.31; O(X) -1.73 -2.71 0.38; O -1.51 -0.52 2.90; O -3.10 -1.98 -1.59; O 0.60 -3.94 -0.88; P -3.12 -2.78 -0.29; O -4.17 -2.12 0.63; O -3.42 -4.24 -0.52", "rates": {"25 °C": {"log10_prefactor_per_s": 14.1, "log10_rate_once_there_per_s": 0.2, "log10_rate_at_1_bar_per_s": 0.2, "its_range_over_the_methods": [-3.2, 0.4], "free_energy_of_reaction_eV": 0.45}, "400 °C": {"log10_prefactor_per_s": 13.6, "log10_rate_once_there_per_s": 7.5, "log10_rate_at_1_bar_per_s": 3.4, "its_range_over_the_methods": [1.4, 3.4], "free_energy_of_reaction_eV": 1.04}, "900 °C": {"log10_prefactor_per_s": 13.6, "log10_rate_once_there_per_s": 10.1, "log10_rate_at_1_bar_per_s": 4.4, "its_range_over_the_methods": [3.3, 4.4], "free_energy_of_reaction_eV": 1.77}}}, "doubts": ["Some of these results are doubtful; see the notes after them."], "notes_on_the_results": {"doubts": ["With the gas taken from the path's start, the film relaxes to a form 0.16 eV over its first, so energies over the bare film may be too high by as much, and the barrier off by as much."]}}, {"cell": 1, "atoms_M_and_X": [21, 66], "chosen_for": "being typical", "outcome": "The path has one saddle. The barrier counts from another minimum of the molecule's, which lies 0.48 eV under the path's start. The products' lowest form is 0.65 eV under the path's own end.", "over_the_free_gas_and_the_bare_film_eV": {"before the top": {"r²SCAN+rVV10": -0.51, "r²SCAN": -0.27, "rev-vdW-DF2": -0.47, "PBE0-D3(BJ)": -0.44}, "top": {"r²SCAN+rVV10": 1.54, "r²SCAN": 1.81, "rev-vdW-DF2": 1.34, "PBE0-D3(BJ)": 1.66}, "products": {"r²SCAN+rVV10": 0.67, "r²SCAN": 0.94, "rev-vdW-DF2": 0.62, "PBE0-D3(BJ)": 0.73}}, "barrier_eV": {"r²SCAN+rVV10": 2.04, "r²SCAN": 2.08, "rev-vdW-DF2": 1.8, "PBE0-D3(BJ)": 2.1}, "r²SCAN+rVV10": {"zero-point_energies_to_add_eV": {"before the top": 0.08, "top": -0.01, "products": 0.13}, "top's_imaginary_wavenumber_with_the_rest_of_the_film_held_per_cm": 398, "bare_film": {"M's_neighbours_Å": "O 1.61, O 1.61, O 1.61, O 1.62", "X's_neighbours_Å": "Si 1.60, Si 1.61", "angles_at_X_from_M_degrees": [139], "distances_Å": {"M–X": 1.61}, "Bader_charges": {"M": 3.27, "X": -1.62}, "gap_at_Γ_eV": {"r²SCAN+rVV10": 5.78, "PBE0-D3(BJ)": 7.81}}, "before the top": {"distances_Å": {"M–X": 1.61, "M–Y": 4.06, "Y–H": 1.02, "X–H": 3.24}, "Bader_charges": {"M": 3.27, "X": -1.63, "Y": -1.21, "H": 0.4}, "Y's_neighbours_Å": "H 1.02, H 1.02, H 1.02", "gap_at_Γ_eV": {"r²SCAN+rVV10": 4.54, "PBE0-D3(BJ)": 6.48}}, "top": {"distances_Å": {"M–X": 2.14, "M–Y": 1.8, "Y–H": 1.4, "X–H": 1.1}, "Bader_charges": {"M": 3.22, "X": -1.52, "Y": -1.56, "H": 0.63}, "gap_at_Γ_eV": {"r²SCAN+rVV10": 5.37, "PBE0-D3(BJ)": 7.32}}, "products": {"distances_Å": {"M–X": 3.77, "M–Y": 1.75, "Y–H": 3.39, "X–H": 0.98}, "Bader_charges": {"M": 3.23, "X": -1.45, "Y": -1.63, "H": 0.66}, "Y's_neighbours_Å": "H 1.02, H 1.02, Si 1.75, Si 2.17", "other_bonds_changed": {"made": {"Si–N(Y)": 1}}, "gap_at_Γ_eV": {"r²SCAN+rVV10": 5.66, "PBE0-D3(BJ)": 7.68}}, "atoms_about_M_at_the_top_Å": "Si(M) 0.00 0.00 0.00; O -1.28 0.38 -0.95; O 0.18 -1.64 0.18; O -0.58 0.36 1.52; N(Y) 1.38 1.15 0.09; O(X) 1.23 -0.14 -1.75; H(H) 1.81 0.49 -1.07; H 1.15 2.07 -0.28; H 1.79 1.29 1.01; B -0.74 -2.56 0.63; Si 0.02 0.01 2.95; Si 1.74 -0.85 -3.08; O 0.47 -1.66 -3.66; O 2.98 -1.92 -2.74; O 2.29 0.22 -4.17; O 4.44 0.00 -1.96", "rates": {"25 °C": {"log10_prefactor_per_s": 13.7, "log10_rate_once_there_per_s": -20.8, "log10_rate_at_1_bar_per_s": -21.0, "its_range_over_the_methods": [-25.2, -17.4], "free_energy_of_reaction_eV": 1.25}, "400 °C": {"log10_prefactor_per_s": 12.7, "log10_rate_once_there_per_s": -2.6, "log10_rate_at_1_bar_per_s": -6.4, "its_range_over_the_methods": [-8.4, -4.9], "free_energy_of_reaction_eV": 1.88}, "900 °C": {"log10_prefactor_per_s": 12.4, "log10_rate_once_there_per_s": 3.6, "log10_rate_at_1_bar_per_s": -1.3, "its_range_over_the_methods": [-2.5, -0.5], "free_energy_of_reaction_eV": 2.68}}}, "doubts": ["Some of these results are doubtful; see the notes after them."], "notes_on_the_results": {"doubts": ["The path's own end is only 0.17 eV under its top, so the way on to the products' lowest form may pass higher."]}}, {"cell": 1, "atoms_M_and_X": [28, 89], "chosen_for": "a low top", "outcome": "The path has one saddle. With the rest of the film held, the reacting atoms have no unstable vibration at the top, so their softest stands in for it, and any rate is rougher.", "over_the_free_gas_and_the_bare_film_eV": {"before the top": {"r²SCAN+rVV10": -0.54, "r²SCAN": -0.3, "rev-vdW-DF2": -0.52, "PBE0-D3(BJ)": -0.53}, "top": {"r²SCAN+rVV10": 0.1, "r²SCAN": 0.33, "rev-vdW-DF2": 0.08, "PBE0-D3(BJ)": 0.1}, "products": {"r²SCAN+rVV10": -0.06, "r²SCAN": 0.18, "rev-vdW-DF2": -0.01, "PBE0-D3(BJ)": -0.03}}, "barrier_eV": {"r²SCAN+rVV10": 0.64, "r²SCAN": 0.64, "rev-vdW-DF2": 0.61, "PBE0-D3(BJ)": 0.63}, "r²SCAN+rVV10": {"zero-point_energies_to_add_eV": {"before the top": 0.14, "top": 0.11, "products": 0.06}, "bare_film": {"M's_neighbours_Å": "O 1.61, O 1.61, O 1.62, O 1.63", "X's_neighbours_Å": "P 1.56, Si 1.63", "angles_at_X_from_M_degrees": [151], "distances_Å": {"M–X": 1.63}, "Bader_charges": {"M": 3.27, "X": -1.6}, "gap_at_Γ_eV": {"r²SCAN+rVV10": 5.78, "PBE0-D3(BJ)": 7.81}}, "before the top": {"distances_Å": {"M–X": 1.78, "M–Y": 1.93, "Y–H": 1.04, "X–H": 2.46}, "Bader_charges": {"M": 3.26, "X": -1.58, "Y": -1.4, "H": 0.51}, "Y's_neighbours_Å": "H 1.02, H 1.03, H 1.04, Si 1.93", "gap_at_Γ_eV": {"r²SCAN+rVV10": 5.61, "PBE0-D3(BJ)": 7.66}}, "top": {"distances_Å": {"M–X": 2.5, "M–Y": 1.84, "Y–H": 1.05, "X–H": 1.66}, "Bader_charges": {"M": 3.24, "X": -1.52, "Y": -1.49, "H": 0.57}, "gap_at_Γ_eV": {"r²SCAN+rVV10": 4.59, "PBE0-D3(BJ)": 6.6}}, "products": {"distances_Å": {"M–X": 3.22, "M–Y": 1.74, "Y–H": 1.51, "X–H": 1.06}, "Bader_charges": {"M": 3.23, "X": -1.47, "Y": -1.59, "H": 0.65}, "Y's_neighbours_Å": "H 1.02, H 1.02, Si 1.74", "gap_at_Γ_eV": {"r²SCAN+rVV10": 5.4, "PBE0-D3(BJ)": 7.43}}, "atoms_about_M_at_the_top_Å": "Si(M) 0.00 0.00 0.00; O -0.54 -1.42 0.46; O 0.79 -0.23 -1.38; O -1.11 1.12 -0.32; N(Y) 1.41 0.63 0.98; H(H) 0.98 0.74 1.94; H 2.20 -0.02 1.01; H 1.78 1.53 0.64; O(X) -0.58 0.41 2.40; B -1.69 -2.07 0.80; Si -0.90 2.56 -1.07; P -1.20 0.71 3.72; O -2.77 0.72 3.50; O -0.94 2.29 4.03; O -0.82 -0.06 4.93; O 1.57 1.72 4.54", "rates": {"25 °C": {"log10_prefactor_per_s": 13.1, "log10_rate_once_there_per_s": 2.4, "log10_rate_at_1_bar_per_s": 1.4, "its_range_over_the_methods": [-2.5, 1.7], "free_energy_of_reaction_eV": 0.46}, "400 °C": {"log10_prefactor_per_s": 12.9, "log10_rate_once_there_per_s": 8.1, "log10_rate_at_1_bar_per_s": 3.2, "its_range_over_the_methods": [1.5, 3.3], "free_energy_of_reaction_eV": 1.09}, "900 °C": {"log10_prefactor_per_s": 12.8, "log10_rate_once_there_per_s": 10.1, "log10_rate_at_1_bar_per_s": 4.0, "its_range_over_the_methods": [3.0, 4.0], "free_energy_of_reaction_eV": 1.88}}}}, {"cell": 2, "atoms_M_and_X": [1, 72], "chosen_for": "low products", "outcome": "The path has one saddle. With the rest of the film held, the reacting atoms have no unstable vibration at the top, so their softest stands in for it, and any rate is rougher. The products' lowest form is 0.09 eV under the path's own end.", "over_the_free_gas_and_the_bare_film_eV": {"before the top": {"r²SCAN+rVV10": -0.31, "r²SCAN": -0.06, "rev-vdW-DF2": -0.18, "PBE0-D3(BJ)": -0.3}, "top": {"r²SCAN+rVV10": 0.61, "r²SCAN": 0.84, "rev-vdW-DF2": 0.75, "PBE0-D3(BJ)": 0.56}, "products": {"r²SCAN+rVV10": -0.25, "r²SCAN": -0.04, "rev-vdW-DF2": -0.08, "PBE0-D3(BJ)": -0.3}}, "barrier_eV": {"r²SCAN+rVV10": 0.92, "r²SCAN": 0.9, "rev-vdW-DF2": 0.92, "PBE0-D3(BJ)": 0.85}, "r²SCAN+rVV10": {"zero-point_energies_to_add_eV": {"before the top": 0.17, "top": 0.12, "products": 0.06}, "bare_film": {"M's_neighbours_Å": "O 1.61, O 1.61, O 1.63, O 1.65", "X's_neighbours_Å": "P 1.58, Si 1.65", "angles_at_X_from_M_degrees": [137], "distances_Å": {"M–X": 1.65}, "Bader_charges": {"M": 3.27, "X": -1.59}, "gap_at_Γ_eV": {"r²SCAN+rVV10": 5.71, "PBE0-D3(BJ)": 7.73}}, "before the top": {"distances_Å": {"M–X": 1.71, "M–Y": 1.98, "Y–H": 1.03, "X–H": 2.57}, "Bader_charges": {"M": 3.27, "X": -1.59, "Y": -1.37, "H": 0.48}, "Y's_neighbours_Å": "H 1.02, H 1.02, H 1.03, Si 1.98", "gap_at_Γ_eV": {"r²SCAN+rVV10": 5.59, "PBE0-D3(BJ)": 7.62}}, "top": {"distances_Å": {"M–X": 2.55, "M–Y": 1.79, "Y–H": 1.03, "X–H": 1.75}, "Bader_charges": {"M": 3.24, "X": -1.52, "Y": -1.53, "H": 0.55}, "gap_at_Γ_eV": {"r²SCAN+rVV10": 4.55, "PBE0-D3(BJ)": 6.56}}, "products": {"distances_Å": {"M–X": 3.72, "M–Y": 1.67, "Y–H": 3.13, "X–H": 1.01}, "Bader_charges": {"M": 3.24, "X": -1.47, "Y": -1.67, "H": 0.7}, "Y's_neighbours_Å": "H 1.01, H 1.01, Si 1.67", "gap_at_Γ_eV": {"r²SCAN+rVV10": 4.79, "PBE0-D3(BJ)": 6.72}}, "atoms_about_M_at_the_top_Å": "Si(M) 0.00 0.00 0.00; O -0.77 -0.45 1.32; O 0.71 -1.19 -0.81; O -1.08 0.74 -0.97; N(Y) 1.13 1.39 0.08; H 1.64 1.33 -0.83; H(H) 1.79 1.22 0.86; H 0.67 2.30 0.14; O(X) 1.90 -0.33 1.67; Si -1.84 0.22 -2.30; O 2.12 1.15 -2.46; O 1.15 -3.03 2.26; P 2.81 -0.04 2.81; O 1.91 3.57 -1.77; O 3.51 1.39 2.42; O 2.37 -0.03 4.21; Si 4.40 -1.72 1.18; O 4.07 -1.00 2.59", "rates": {"25 °C": {"log10_prefactor_per_s": 13.3, "log10_rate_once_there_per_s": -2.3, "log10_rate_at_1_bar_per_s": -7.6, "its_range_over_the_methods": [-11.4, -6.6], "free_energy_of_reaction_eV": 0.26}, "400 °C": {"log10_prefactor_per_s": 13.0, "log10_rate_once_there_per_s": 6.1, "log10_rate_at_1_bar_per_s": -1.0, "its_range_over_the_methods": [-2.7, -0.6], "free_energy_of_reaction_eV": 0.84}, "900 °C": {"log10_prefactor_per_s": 12.9, "log10_rate_once_there_per_s": 8.9, "log10_rate_at_1_bar_per_s": 1.4, "its_range_over_the_methods": [0.4, 1.6], "free_energy_of_reaction_eV": 1.57}}}}, {"cell": 3, "atoms_M_and_X": [17, 91], "chosen_for": "being typical", "no_result": "r²SCAN+rVV10 gave no result here. The products fell back."}, {"cell": 3, "atoms_M_and_X": [17, 105], "chosen_for": "being typical", "outcome": "The path has one saddle. The barrier counts from another minimum of the molecule's, which lies 0.17 eV under the path's start. The molecule rests on another atom than M, and the barrier includes its move from there, where it may split more easily.", "over_the_free_gas_and_the_bare_film_eV": {"before the top": {"r²SCAN+rVV10": -0.39, "r²SCAN": -0.14, "rev-vdW-DF2": -0.28, "PBE0-D3(BJ)": -0.38}, "top": {"r²SCAN+rVV10": 1.83, "r²SCAN": 2.08, "rev-vdW-DF2": 1.84, "PBE0-D3(BJ)": 1.83}, "products": {"r²SCAN+rVV10": 0.87, "r²SCAN": 1.14, "rev-vdW-DF2": 0.93, "PBE0-D3(BJ)": 0.9}}, "barrier_eV": {"r²SCAN+rVV10": 2.22, "r²SCAN": 2.22, "rev-vdW-DF2": 2.12, "PBE0-D3(BJ)": 2.21}, "r²SCAN+rVV10": {"zero-point_energies_to_add_eV": {"before the top": 0.17, "top": 0.02, "products": 0.07}, "top's_imaginary_wavenumber_with_the_rest_of_the_film_held_per_cm": 690, "bare_film": {"M's_neighbours_Å": "O 1.61, O 1.61, O 1.61, O 1.61", "X's_neighbours_Å": "Si 1.60, Si 1.61", "angles_at_X_from_M_degrees": [150], "distances_Å": {"M–X": 1.61}, "Bader_charges": {"M": 3.27, "X": -1.63}, "gap_at_Γ_eV": {"r²SCAN+rVV10": 5.61, "PBE0-D3(BJ)": 7.63}}, "before the top": {"distances_Å": {"M–X": 1.61, "M–Y": 3.4, "Y–H": 1.02, "X–H": 2.74}, "Bader_charges": {"M": 3.27, "X": -1.63, "Y": -1.37, "H": 0.48}, "Y's_neighbours_Å": "H 1.02, H 1.02, H 1.02, Si 2.02", "other_bonds_changed": {"made": {"Si–N(Y)": 1}}, "gap_at_Γ_eV": {"r²SCAN+rVV10": 5.49, "PBE0-D3(BJ)": 7.53}}, "top": {"distances_Å": {"M–X": 2.44, "M–Y": 1.81, "Y–H": 1.2, "X–H": 1.31}, "Bader_charges": {"M": 3.23, "X": -1.49, "Y": -1.55, "H": 0.57}, "gap_at_Γ_eV": {"r²SCAN+rVV10": 5.46, "PBE0-D3(BJ)": 7.46}}, "products": {"distances_Å": {"M–X": 3.22, "M–Y": 1.67, "Y–H": 3.0, "X–H": 0.97}, "Bader_charges": {"M": 3.24, "X": -1.49, "Y": -1.68, "H": 0.68}, "Y's_neighbours_Å": "H 1.01, H 1.01, Si 1.67", "gap_at_Γ_eV": {"r²SCAN+rVV10": 5.27, "PBE0-D3(BJ)": 7.22}}, "atoms_about_M_at_the_top_Å": "Si(M) 0.00 0.00 0.00; O -1.49 -0.59 -0.11; O 0.14 1.41 -0.77; O 0.24 0.44 1.54; N(Y) 0.80 -1.09 -1.21; H(H) 1.00 -1.88 -0.34; H 0.15 -1.35 -1.95; O(X) 1.15 -1.92 0.96; H 1.69 -0.78 -1.62; O 3.06 -0.11 0.57; Si 2.70 -1.67 1.12; O 3.47 -2.64 0.08; O 3.30 -1.77 2.60", "rates": {"25 °C": {"log10_prefactor_per_s": 15.3, "log10_rate_once_there_per_s": -22.2, "log10_rate_at_1_bar_per_s": -26.3, "its_range_over_the_methods": [-30.6, -26.3], "free_energy_of_reaction_eV": 1.39}, "400 °C": {"log10_prefactor_per_s": 14.0, "log10_rate_once_there_per_s": -2.6, "log10_rate_at_1_bar_per_s": -9.2, "its_range_over_the_methods": [-11.2, -9.2], "free_energy_of_reaction_eV": 1.98}, "900 °C": {"log10_prefactor_per_s": 13.6, "log10_rate_once_there_per_s": 4.1, "log10_rate_at_1_bar_per_s": -3.2, "its_range_over_the_methods": [-4.3, -3.2], "free_energy_of_reaction_eV": 2.7}}}}], "run_times": ["r²SCAN+rVV10 relaxation of the film alone, in VASP, 3 runs (113 atoms): 338 to 734 s each on 16 vCPUs (AMD EPYC, Intel Xeon).", "a search for the reaction's paths with the learned potential PET-MAD and D3(BJ), 3 runs (117 atoms): 5,187 to 6,595 s each on 8 vCPUs (AMD EPYC).", "r²SCAN+rVV10 search for the saddle and its two sides, in VASP, with the learned potential PET-MAD choosing the steps, 7 runs (117 atoms): 1,360 to 6,655 s each on 16 vCPUs (AMD EPYC, Intel Xeon).", "r²SCAN+rVV10 relaxation of the products, in VASP, with the learned potential PET-MAD choosing the steps, 7 runs (117 atoms): 161 to 546 s each on 16 vCPUs (AMD EPYC, Intel Xeon).", "single points in r²SCAN+rVV10, then rev-vdW-DF2, then r²SCAN, then PBE0-D3(BJ), in VASP, 22 runs (4 to 117 atoms): 165 to 1,967 s each on 16 vCPUs (AMD EPYC, Intel Xeon).", "r²SCAN+rVV10 vibrations of the reacting atoms, by finite differences, in VASP, 24 runs (113 to 117 atoms): 527 to 3,059 s each on 16 vCPUs (AMD EPYC, Intel Xeon).", "r²SCAN+rVV10 single points with no spin, opposed spins and as a triplet, in VASP, 12 runs (117 atoms): 633 to 6,170 s each on 16 vCPUs (AMD EPYC, Intel Xeon).", "r²SCAN+rVV10 relaxation of the film once the gas is taken out, in VASP, with the learned potential PET-MAD choosing the steps, 6 runs (113 atoms): 264 to 850 s each on 16 vCPUs (AMD EPYC).", "r²SCAN+rVV10 relaxation and vibrations of the free gas, in VASP (4 atoms): 650 s on 16 vCPUs (Intel Xeon)."]}